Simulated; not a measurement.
{"formula": "K4Al3Si3O12Cl", "space_group": "P-43n", "property": "infrared spectrum", "method": {"name": "r²SCAN, from the harmonic vibrations at Γ and the Born charges", "program": "dft", "known_error": "In our tests of r²SCAN on 200 measured infrared and Raman lines of 41 crystals, half of the frequencies were within 1.6% and nine in ten within 7%, soft ones worst, but no intensity was compared with a measurement."}, "notes": ["By symmetry, the optical modes are 4A1 + 10E, seen in Raman spectra alone; 18T2, seen in both Raman and infrared spectra; and 6A2 + 17T1, seen in neither.", "Only a few kinds of bond are examined in naming a mode's motion, so it may also stretch others.", "The lines are at their harmonic, transverse frequencies. Stability away from Γ wasn't calculated. Intensities are areas, averaged over directions and for a mole of the formula as it's written. A relative one has the largest as 100, and is null where symmetry forbids the line. Only the main shares of the kinetic energy are given.", "The remaining notes are on the crystal's structure and ground state.", "The gap in r²SCAN is typically 20 to 30% too narrow, by our tests."], "values": {"infrared_active_lines": 18, "strongest_line_cm-1": 999, "its_intensity_km_per_mol": 5401, "total_intensity_km_per_mol": 13343, "highest_polar_longitudinal_frequency_cm-1": 1086, "lines": [{"frequency_cm-1": 55, "symmetry": "T1", "relative_intensity": null, "raman_active": false, "kinetic_energy": "K 51%, Cl 47%"}, {"frequency_cm-1": 81, "symmetry": "T2", "relative_intensity": 0, "raman_active": true, "kinetic_energy": "Cl 45%, K 41%"}, {"frequency_cm-1": 97, "symmetry": "T1", "relative_intensity": null, "raman_active": false, "kinetic_energy": "O 75%, K 17%"}, {"frequency_cm-1": 107, "symmetry": "T1", "relative_intensity": null, "raman_active": false, "kinetic_energy": "O 51%, K 30%"}, {"frequency_cm-1": 114, "symmetry": "T2", "relative_intensity": 0, "raman_active": true, "kinetic_energy": "O 85%"}, {"frequency_cm-1": 116, "symmetry": "A1", "relative_intensity": null, "raman_active": true, "kinetic_energy": "K 75%, O 25%"}, {"frequency_cm-1": 128, "symmetry": "T2", "relative_intensity": 0, "raman_active": true, "kinetic_energy": "K 78%"}, {"frequency_cm-1": 142, "symmetry": "E", "relative_intensity": null, "raman_active": true, "kinetic_energy": "K 98%"}, {"frequency_cm-1": 148, "symmetry": "T1", "relative_intensity": null, "raman_active": false, "kinetic_energy": "K 78%, O 18%"}, {"frequency_cm-1": 149, "symmetry": "A2", "relative_intensity": null, "raman_active": false, "kinetic_energy": "K 99%"}, {"frequency_cm-1": 154, "symmetry": "E", "relative_intensity": null, "raman_active": true, "kinetic_energy": "K 91%"}, {"frequency_cm-1": 157, "symmetry": "T2", "relative_intensity": 0, "raman_active": true, "kinetic_energy": "K 43%, Cl 29%, O 16%"}, {"frequency_cm-1": 160, "symmetry": "T2", "relative_intensity": 3, "raman_active": true, "kinetic_energy": "O 32%, K 30%, Cl 15%"}, {"frequency_cm-1": 160, "symmetry": "T1", "relative_intensity": null, "raman_active": false, "kinetic_energy": "K 64%, O 22%"}, {"frequency_cm-1": 162, "symmetry": "T1", "relative_intensity": null, "raman_active": false, "kinetic_energy": "K 51%, Cl 44%"}, {"frequency_cm-1": 165, "symmetry": "T2", "relative_intensity": 7, "raman_active": true, "kinetic_energy": "K 66%, O 18%"}, {"frequency_cm-1": 174, "symmetry": "A1", "relative_intensity": null, "raman_active": true, "kinetic_energy": "O 75%, K 25%"}, {"frequency_cm-1": 216, "symmetry": "E", "relative_intensity": null, "raman_active": true, "kinetic_energy": "O 87%"}, {"frequency_cm-1": 225, "symmetry": "T2", "relative_intensity": 0, "raman_active": true, "kinetic_energy": "O 53%, Si 22%, Al 17%"}, {"frequency_cm-1": 225, "symmetry": "T1", "relative_intensity": null, "raman_active": false, "kinetic_energy": "O 79%, Si 18%"}, {"frequency_cm-1": 230, "symmetry": "A2", "relative_intensity": null, "raman_active": false, "kinetic_energy": "Al 38%, Si 34%, O 27%"}, {"frequency_cm-1": 245, "symmetry": "T1", "relative_intensity": null, "raman_active": false, "kinetic_energy": "O 88%"}, {"frequency_cm-1": 276, "symmetry": "T1", "relative_intensity": null, "raman_active": false, "kinetic_energy": "O 80%, Al 16%"}, {"frequency_cm-1": 281, "symmetry": "T2", "relative_intensity": 0, "raman_active": true, "kinetic_energy": "O 96%"}, {"frequency_cm-1": 294, "symmetry": "T1", "relative_intensity": null, "raman_active": false, "kinetic_energy": "O 93%"}, {"frequency_cm-1": 325, "symmetry": "E", "relative_intensity": null, "raman_active": true, "kinetic_energy": "O 84%"}, {"frequency_cm-1": 363, "symmetry": "T2", "relative_intensity": 0, "raman_active": true, "kinetic_energy": "O 87%"}, {"frequency_cm-1": 369, "symmetry": "E", "relative_intensity": null, "raman_active": true, "kinetic_energy": "O 55%, Al 27%, Si 17%"}, {"frequency_cm-1": 383, "symmetry": "A2", "relative_intensity": null, "raman_active": false, "kinetic_energy": "O 95%"}, {"frequency_cm-1": 388, "symmetry": "T2", "relative_intensity": 10, "raman_active": true, "kinetic_energy": "O 60%, Al 35%"}, {"frequency_cm-1": 388, "symmetry": "T1", "relative_intensity": null, "raman_active": false, "kinetic_energy": "O 48%, Al 39%"}, {"frequency_cm-1": 410, "symmetry": "T2", "relative_intensity": 8, "raman_active": true, "kinetic_energy": "O 62%, Al 27%"}, {"frequency_cm-1": 410, "symmetry": "A1", "relative_intensity": null, "raman_active": true, "kinetic_energy": "O 100%"}, {"frequency_cm-1": 416, "symmetry": "E", "relative_intensity": null, "raman_active": true, "kinetic_energy": "O 99%"}, {"frequency_cm-1": 429, "symmetry": "T2", "relative_intensity": 36, "raman_active": true, "kinetic_energy": "O 70%, Si 18%"}, {"frequency_cm-1": 445, "symmetry": "E", "relative_intensity": null, "raman_active": true, "kinetic_energy": "O 81%, Al 17%"}, {"frequency_cm-1": 449, "symmetry": "A2", "relative_intensity": null, "raman_active": false, "kinetic_energy": "O 96%"}, {"frequency_cm-1": 528, "symmetry": "T1", "relative_intensity": null, "raman_active": false, "kinetic_energy": "Al 56%, O 33%"}, {"frequency_cm-1": 573, "symmetry": "E", "relative_intensity": null, "raman_active": true, "kinetic_energy": "Si 39%, Al 39%, O 22%"}, {"frequency_cm-1": 599, "symmetry": "T1", "relative_intensity": null, "raman_active": false, "kinetic_energy": "O 55%, Si 38%"}, {"frequency_cm-1": 642, "symmetry": "T2", "relative_intensity": 9, "raman_active": true, "kinetic_energy": "Al 57%, Si 36%"}, {"frequency_cm-1": 659, "symmetry": "A2", "relative_intensity": null, "raman_active": false, "kinetic_energy": "Al 51%, Si 39%"}, {"frequency_cm-1": 680, "symmetry": "T2", "relative_intensity": 4, "raman_active": true, "kinetic_energy": "Si 44%, Al 37%, O 19%"}, {"frequency_cm-1": 693, "symmetry": "T1", "relative_intensity": null, "raman_active": false, "kinetic_energy": "Al 41%, Si 38%, O 21%"}, {"frequency_cm-1": 703, "symmetry": "T2", "relative_intensity": 2, "raman_active": true, "kinetic_energy": "Al 40%, Si 36%, O 23%"}, {"frequency_cm-1": 978, "symmetry": "A2", "relative_intensity": null, "raman_active": false, "kinetic_energy": "O 71%, Si 26%", "motion": "stretches Si–O"}, {"frequency_cm-1": 991, "symmetry": "T2", "relative_intensity": 67, "raman_active": true, "kinetic_energy": "O 73%, Si 24%", "motion": "stretches Si–O"}, {"frequency_cm-1": 999, "symmetry": "T2", "relative_intensity": 100, "raman_active": true, "kinetic_energy": "O 72%, Si 24%", "motion": "stretches Si–O"}, {"frequency_cm-1": 1011, "symmetry": "T1", "relative_intensity": null, "raman_active": false, "kinetic_energy": "O 73%, Si 24%", "motion": "stretches Si–O"}, {"frequency_cm-1": 1012, "symmetry": "T2", "relative_intensity": 0, "raman_active": true, "kinetic_energy": "O 72%, Si 25%", "motion": "stretches Si–O"}, {"frequency_cm-1": 1032, "symmetry": "A1", "relative_intensity": null, "raman_active": true, "kinetic_energy": "O 100%", "motion": "stretches Si–O"}, {"frequency_cm-1": 1052, "symmetry": "E", "relative_intensity": null, "raman_active": true, "kinetic_energy": "O 89%", "motion": "stretches Si–O"}, {"frequency_cm-1": 1062, "symmetry": "T1", "relative_intensity": null, "raman_active": false, "kinetic_energy": "O 88%", "motion": "stretches Si–O"}, {"frequency_cm-1": 1088, "symmetry": "E", "relative_intensity": null, "raman_active": true, "kinetic_energy": "O 73%, Si 26%", "motion": "stretches Si–O"}, {"frequency_cm-1": 1113, "symmetry": "T1", "relative_intensity": null, "raman_active": false, "kinetic_energy": "O 72%, Si 27%", "motion": "stretches Si–O"}]}, "structure": {"cell": {"a": 9.283}, "sites": [["K", "8e", 0.1878, 0.1878, 0.1878], ["Al", "6c", 0.25, 0.5, 0], ["Si", "6d", 0.25, 0, 0.5], ["O", "24i", 0.0207, 0.3557, 0.6536], ["Cl", "2a", 0, 0, 0]], "relaxed_in": "r²SCAN", "starting_structure": "a calculated one from the Materials Project"}, "ground_state": {"method": "r²SCAN", "program": "dft", "energy_above_hull_meV_per_atom": 3, "magnetic_order": "none"}, "notes_on_the_results": {"notes": ["The Born charges, as means over directions and each element's atoms, are 1.11 for K, 2.69 for Al, 3.08 for Si, −1.72 for O and −1.08 for Cl. A line's dipole needn't follow from the mean Born charges, since their principal values run from −2.70 to −1.22 for O. A flat surface's strongest phonon polariton, at which the permittivity is −1, lies at 1058 cm⁻¹."]}, "run_times": {"this_property": ["r²SCAN DFPT Γ-point phonons, permittivity and Born charges with their ground state (46 atoms, 3×3×3 k-mesh, further k-points of its own for the field's response): 1.9 min on 16 vCPUs (AMD EPYC)."]}}